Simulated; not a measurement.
{"formula": "Ca2CuRhO6", "space_group": "P2_1/c", "property": "relaxed structure and formation energy", "method": {"name": "r²SCAN", "program": "dft", "known_error": "On oxides and halides in our tests, it missed measured formation enthalpies by 0.07 eV per atom and volumes by 1% on average. Its competing phases and elements may have used any of our builds. Put on one zero, their energies agreed within 0.13 meV per atom in nine of ten, but about one magnetic run in fifty ended in another state."}, "notes": ["A learned potential took the relaxation's first steps, and DFT finished it. No distortion of lower symmetry was looked for, except any that an order of spins or orbitals brings, so the crystal may be unstable against one.", "The hull is built from a list of measured and predicted phases of these elements, in the same method. Most of those were relaxed by a learned potential and then loosely by DFT, which in a few left the potential's cell as it was.", "In our tests the cohesive energies of 22 transition metals missed by 0.4 eV per atom on average, and a compound carries its elements' errors in proportion.", "The states at the Fermi level are averaged over about 0.1 eV.", "A label such as O1 counts that element's sites, in the structure's order.", "The formation energy is relative to fcc Ca, fcc Cu, fcc Rh and O₂ molecules.", "Without a U, r²SCAN can turn an insulating oxide or halide with moments into a metal.", "The calculation leaves out spin–orbit coupling, which is strong on Rh, and can change or remove the moments, and with them the order and any gap.", "r²SCAN can give a metal moments that are too large, or that the real one lacks, and can choose the wrong order."], "values": {"formation_energy_eV_per_atom": -1.757, "energy_above_hull_meV_per_atom": 65, "cohesive_energy_eV_per_atom": 4.81, "band_gap_eV": 0.0, "states_at_fermi_level_per_eV_per_atom": 0.19, "unenhanced_sommerfeld_coefficient_mJ_per_K2_per_mol_of_atoms": 0.44, "density_g_per_cm3": 5.12, "volume_Å3_per_atom": 11.12, "magnetic_order": "ferromagnetic", "kind_of_order_is_decided_in_this_method": true, "net_moment_μB_per_formula_unit": 4.0, "dimensions_of_bonding": 3, "is_polar": false, "nearest_neighbours_Å": {"Rh–O": 1.94, "Cu–O": 1.98, "Ca–O": 2.3}, "neighbours": {"Ca": "8 O at 2.30 to 2.65 Å [1 more O at 3.11 Å]", "Cu": "6 O (2 at 1.98 and 4 at 2.02 Å) [CuO₆ octahedron]", "Rh": "6 O (2 at 1.94, 2 at 1.95 and 2 at 1.96 Å) [RhO₆ octahedron]", "O1": "1 Rh at 1.95 Å, 1 Cu at 2.02 Å (Rh–O–Cu 150°) and 3 Ca (1 at 2.32, 1 at 2.54 and 1 at 2.62 Å)", "O2": "1 Rh at 1.96 Å, 1 Cu at 2.02 Å (Rh–O–Cu 149°) and 3 Ca (1 at 2.33, 1 at 2.53 and 1 at 2.65 Å)", "O3": "1 Rh at 1.94 Å, 1 Cu at 1.98 Å (Rh–O–Cu 150°) and 2 Ca at 2.30 and 2.35 Å"}, "shortest_distances_of_other_pairs_Å": {"Ca–Cu": 3.08, "Ca–Rh": 3.09, "Ca–Ca": 3.73, "Cu–Rh": 3.79}, "lowest_mixture_of_other_formulas": [{"formula": "Ca5Rh3O12", "space_group": "P-62m", "share_of_atoms": 0.5, "formation_energy_eV_per_atom": -2.113, "structure_is_from": "our own calculations"}, {"formula": "CaCu2O4", "space_group": "I4_1/a", "share_of_atoms": 0.35, "formation_energy_eV_per_atom": -1.502, "structure_is_from": "the Materials Project"}, {"formula": "CaRhO3", "space_group": "Cmcm", "share_of_atoms": 0.125, "formation_energy_eV_per_atom": -1.919, "structure_is_from": "the Materials Project"}, {"formula": "O2", "space_group": "C2/m", "share_of_atoms": 0.025, "formation_energy_eV_per_atom": -0.028, "structure_is_from": "the Materials Project"}], "energy_above_that_mixture_meV_per_atom": 65}, "structure": {"cell": {"a": 5.316, "b": 5.522, "c": 9.244, "beta": 124.95}, "sites": [["Ca", "4e", 0.2343, 0.0603, 0.7489], ["Cu", "2a", 0, 0, 0], ["Rh", "2d", 0.5, 0, 0.5], ["O", "4e", 0.1567, 0.1973, 0.4539], ["O", "4e", 0.2584, 0.7053, 0.4518], ["O", "4e", 0.3444, 0.027, 0.2522]], "relaxed_in": "r²SCAN", "before_relaxation": {"source": "a calculated one from the Alexandria database", "space_group": "P2_1/c", "cell": {"a": 5.391, "b": 5.638, "c": 9.334, "beta": 125.15}, "sites": [["Ca", "4e", 0.2335, 0.0643, 0.7491], ["Cu", "2a", 0, 0, 0], ["Rh", "2d", 0.5, 0, 0.5], ["O", "4e", 0.1522, 0.1946, 0.451], ["O", "4e", 0.2584, 0.7049, 0.4486], ["O", "4e", 0.3493, 0.0316, 0.2507]]}}, "notes_on_the_results": {"notes": ["Through its 8 O, Ca shares faces with 1 Cu and 1 Rh, edges with 4 Ca, 2 Cu and 2 Rh, and corners with 6 Ca, 1 Cu and 1 Rh. Through its 6 O, Cu shares faces with 2 Ca, edges with 4 Ca, and corners with 2 Ca and 6 Rh. Through its 6 O, Rh shares faces with 2 Ca, edges with 4 Ca, and corners with 2 Ca and 6 Cu.", "Another structure of this formula, one from the Materials Project in space group C2, lies 107 meV per atom above the crystal.", "Its electrons could fill whole bands, but these overlap the next by at least 0.71 eV."]}, "run_times": {"relaxation_and_ground_state": ["The learned potential PET-MAD, first guess at the structure, which DFT may not use (20 atoms): 14 s on 4 vCPUs (AMD EPYC).", "r²SCAN single point, 2 runs (20 atoms): 19 s (48 k-points, spin-polarised) and 20 s (90 k-points, light settings) on 4 vCPUs.", "r²SCAN single point, 26 runs (spin-polarised): from 10 s (20 atoms, 96 k-points, light settings) to 3.0 min (20 atoms, 420 k-points) on 16 vCPUs, summing to 16 min.", "r²SCAN relaxation, 3 runs (spin-polarised): from 49 s (20 atoms, 200 k-points, 6 steps) to 2.4 min (40 atoms, 100 k-points, 7 steps) on 16 vCPUs (Intel Xeon), summing to 4.7 min.", "r²SCAN single point with band energies, 3 runs (20 atoms, 400 k-points, spin-polarised): from 47 s (bands at 36 k-points) to 72 s (bands at 311 k-points) on 16 vCPUs (Intel Xeon), summing to 2.9 min.", "Together these used 6.4 vCPU-hours."]}}